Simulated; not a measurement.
{"formula": "Y4GaSnN", "space_group": "Cmcm", "property": "optical response and colour of a metal", "method": {"name": "r²SCAN", "program": "dft", "known_error": "In our tests on 21 metals, its reflectance near 633 nm missed the measured one by 4 percentage points in the median, but by 19 to 28 in copper, TiN and AuAl₂, and in an earlier test by 38 in VN."}, "notes": ["The spectrum is that of independent particles, without local fields or spin–orbit coupling. The free electrons' damping isn't calculated, but taken as 0.1 eV. The transitions between bands are smeared by 0.1 eV, and their lifetimes, which would smooth peaks and dips, are left out.", "A reflectance is a flat surface's at normal incidence, and the colour is that of its mirror reflection in daylight. They and ε are means over polarisations. The film is free-standing and has that mean ε, and the sunlight is AM1.5G. The sphere is far smaller than the wavelength, and a value for a range is a mean over photon energy. The dip is the lowest clear local minimum from 390 to 750 nm, and its place is only rough."], "caution": "Some of these results are doubtful; see the notes after them.", "structure": {"cell": {"a": 6.567, "b": 15.789, "c": 6.572}, "sites": [["Y", "4c", 0, 0.0797, 0.25], ["Y", "4c", 0, 0.4107, 0.25], ["Y", "8d", 0.25, 0.25, 0], ["Ga", "4c", 0, 0.885, 0.25], ["Sn", "4c", 0, 0.6079, 0.25], ["N", "4c", 0, 0.2526, 0.25]], "relaxed_in": "r²SCAN", "starting_structure": "a calculated one from the Alexandria database"}, "values": {"unscreened_plasma_energy_of_free_electrons_eV": null, "polarisation_of_plasmon_and_onset": "none, as they are those of the mean ε", "lowest_plasmon_eV": null, "interband_onset_eV": null, "reflectance_percent": {"450 nm": 39, "550 nm": 41, "633 nm": 49, "650 nm": 51}, "permittivity_at_633_nm": {"ε1": -0.48, "ε2": 15}, "dip_in_reflectance": {"wavelength_nm": 410, "reflectance_percent": 34}, "interband_ε2": {"0.5 eV": 21, "0.75 eV": 27, "1 eV": 26, "1.25 eV": 23, "1.5 eV": 24, "2 eV": 14, "3 eV": 8.5, "5 eV": 7.5}, "plasmonic_quality_−ε1/ε2_at_633_nm": 0.03, "colour_CIELAB": {"L*": 71, "a*": 5, "b*": 5, "C*": 7}, "sunlight_absorbed_by_an_opaque_piece_percent": 52, "daylight_through_a_10_nm_film_percent": 37, "width_of_hyperbolic_range_eV": 0.0, "absorption_of_a_small_sphere_in_water_um2_per_um3": {"400 to 700 nm": 19, "700 to 1350 nm": 5.1}, "mean_interband_ε2_from_800_to_2500_nm": 25}, "ground_state": {"method": "r²SCAN", "program": "dft", "energy_above_hull_meV_per_atom": 54, "magnetic_order": "none"}, "notes_on_the_results": {"notes": ["In this method it is a semimetal, whose few free carriers depend on how the Fermi level is smeared. Their plasma energy comes out about 1.2 eV (1.0 along a, 1.5 along b and 1.0 along c), which is too rough to count as a value, and the plasmon gets none either.", "Up to 8 eV, the mean ε₂ of the transitions between bands has a local peak of 28 at 0.8 eV. It is already over 1 at 0.3 eV, the lowest energy that is looked at, so no onset is given.", "At 633 nm, by axis, ε is −0.93 + 14i along a, 0.84 + 18i along b and −1.3 + 11i along c. Depending on the polarisation, it reflects 50% along a, 51% along b and 47% along c, a contrast of 4 points.", "The absorption of a small sphere of it in water has no strong, clear peak between 0.5 and 5 eV, but rises to 56 μm² per μm³ by 5 eV. The sphere's plasmon needs ε₁ near −3.5 and a small ε₂.", "From 4.52 eV to 5.69 eV, ε₁ is negative for one polarisation and positive for another, and that is the widest of several such stretches. But to count as hyperbolic it has to be larger in size than ε₂ in both, and no such range is 0.05 eV wide. Within that stretch it comes nearest at 5.32 eV, where ε is −2.2 + 7.2i along a, 2.9 + 8.5i along b and −2.4 + 7.1i along c.", "The remaining notes are on the crystal's structure and ground state.", "The ground state's bands, in r²SCAN, touch or overlap only slightly, and that functional can close a real gap."]}, "run_times": {"this_property": ["r²SCAN single point with independent-particle optics (14 atoms, 200 k-points, 100-point k-mesh for the optics, 212 bands, k·p interpolation between the k-points): 2.4 min on 4 vCPUs (AMD EPYC)."]}}